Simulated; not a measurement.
{"material": "Pm-3m Ba₃SnO(110) on P-31c Ti₆O(10-11)", "family": "joints between two conductors", "design": {"substrate": "Ti6O", "film": "Ba3SnO", "fit": 1}, "method": "One abrupt interface between two stoichiometric slabs in vacuum, at 0 K, with the film strained to the substrate. Indices are on the axes of each space group's standard setting. Each crystal was relaxed beforehand in r²SCAN+rVV10 in VASP. The learned potential PET-MAD ranked its faces and endings, and with D3 chose the arrangement, and but for magnetic metals and some other magnets set the film's thinning and inner displacements and each slab's far face, which DFT holds as they are. r²SCAN+rVV10 in our DFT code (PAW, 480 eV, dipole correction) relaxed up to 6 Å on each side of the interface, and the same atoms of each slab alone, for up to three pairs of endings. The values are those of the pair with the highest work of separation less the cost of its two cuts, which is the potential's less what the bare slabs gain in DFT.", "check_against_measurements": {"summary": "The works were compared with published values for 30 pairs. The 6 pairs of solid elements, whose values rest on estimated surface energies, were 0.27 J/m² off (root mean square), but the 24 of a metal on a carbide, nitride or boride, mostly measured as liquid drops and then raised by 28% (the median by which the solid metals' calculated surface energies exceed their liquids' measured surface tensions), were 1.3 J/m² too high on average, and their differences hardly beat predicting none (1.15 against 1.26 J/m²). The work functions of 41 faces, nearly all of elements, were 0.31 eV off, and 0.11 eV too low on average. Works between other compounds, and the distance, are unchecked. About a fifth of the library was added after this comparison: most of its magnets, ordered alloys and semimetals, every crystal of over 24 atoms, and those with Pr, Nd or a noble gas.", "properties": {"work of separation": {"bar": "missed, with an error in a change of 1.18 J/m², against a bar of 0.45 and 1.44 for predicting no change", "least_change_taken_as_resolved": "1.45 J/m²"}, "contact potential": {"bar": "missed, with an error in a change of 0.41 eV, against a bar of 0.30 and 0.82 for predicting no change", "least_change_taken_as_resolved": "0.45 eV"}}}, "warnings": ["Nothing tests how far the two crystals would react in time, or whether this interface could be grown. Other faces, endings or oxygen contents can give very different values."], "caution": "Some of these results are doubtful; see the notes after them.", "substrate": {"formula": "Ti6O", "space_group": "P-31c", "lattice_lengths_A": [5.097, 5.097, 9.437], "face": "(10-11)", "cells_in_the_ending": 1, "outer_planes_before_relaxing": "Ti₂, Ti₂O at 0.8 Å, Ti₂O at 1.5 Å, Ti₂ at 2.1 Å", "on_the_relaxed_bare_face": "each element's outermost atom lies at a depth of 0.0 Å for Ti and 0.6 Å for O", "bare_work_function_eV": 3.38}, "film": {"formula": "Ba3SnO", "space_group": "Pm-3m", "lattice_lengths_A": [5.438, 5.438, 5.438], "face": "(110)", "cells_in_the_ending": 1, "outer_planes_before_relaxing": "Ba, BaSnO at 1.9 Å (the cut goes through a plane of Ba₂, and leaves it partly filled, with Ba)", "on_the_relaxed_bare_face": "each element's outermost atom lies at a depth of 0.0 Å for Ba, 1.4 Å for O and 1.8 Å for Sn", "note": "The lattice lengths are the unstrained crystal's, and the bare levels the strained film's.", "bare_work_function_eV": 1.97}, "fit": "4 cells of Ba₃SnO(110) on 3 of Ti₆O(10-11), with [1-12] along [1-10-1], in 159.3 Å² and 186 atoms; the film is strained by −0.6% and −4.2% in the plane and +1.8% along its normal", "values": {"work_of_separation_J_per_m2": 1.27, "shortest_distance_across_A": 2.71, "contact_potential_eV": -1.4}, "standard_errors": {}, "definitions": {"work_of_separation_J_per_m2": "The energy to part the interface into two relaxed slabs, with the film still strained.", "shortest_distance_across_A": "The shortest distance between an atom of the substrate and one of the film.", "contact_potential_eV": "The film's work function less the substrate's, on the bare faces that join."}, "search": ["the learned potential PET-MAD, with D3's dispersion, relaxed 48 placings of 3 pairs of endings, and has a work of separation of 1.33 J/m² for this one", "Ti₆O ends, before relaxing and in one cell of its face, in Ti₂, Ti₂O at 0.8 Å, Ti₂O at 1.5 Å, Ti₂ at 2.1 Å", "Ba₃SnO ends, before relaxing and in one cell of its face, in Ba, BaSnO at 1.9 Å (the cut goes through a plane of Ba₂, and leaves it partly filled, with Ba)"], "other_endings": ["in the same DFT with Ti₆O ending in Ti, Ti at 0.3 Å, Ti₂ at 0.8 Å, Ti₂O at 1.5 Å, which ranks 0.13 J/m² behind: contact potential −1.51 eV and work of separation 1.17 J/m², with a bare work function of 3.48 eV for Ti₆O and Ba–O nearest across (its joined cell's furthest atom, of Ba, moved 2.98 Å; less sure, for a rearranged joined cell, the start of a reaction or of mixing and a slab that may have changed form)", "in the same DFT with Ti₆O ending in Ti, Ti at 0.3 Å, Ti at 0.7 Å, Ti at 1.0 Å, which ranks 0.15 J/m² behind: contact potential −1.58 eV and work of separation 1.13 J/m², with a bare work function of 3.56 eV for Ti₆O and Sn–Ti nearest across (its joined cell's furthest atom, of Ba, moved 2.46 Å; less sure, for a rearranged joined cell, the start of a reaction or of mixing and a slab that may have changed form)"], "bonding": "shortest distance across 2.71 Å (Ba–O, the film's atom first); contacts within 1.17 times their covalent radii and 0.7 Å of both atoms' shortest: Ba–O 3.1 per nm² at 2.71–2.95 Å, Sn–Ti 4.4 per nm² at 2.84–3.26 Å, Ba–Ti 10.7 per nm² at 3.15–3.99 Å", "structure": {"cell_A": [[-7.646, -10.419, 0.0], [7.646, -10.419, 0.0], [0.0, 0.0, 38.4]], "symbols": "Ti Ti Ti Ti Ti Ti Ti O Ti Ti O Ti Ti Ti Ti Ti Ti Ti Ti Ti Ti O Ti Ti O Ti Ti Ti Ti Ti Ti Ti Ti Ti Ti O Ti Ti O Ti Ti Ti Ti Ti Ti Ti Ti Ti Ti O Ti Ti O Ti Ti Ti Ti Ti Ti Ti Ti Ti Ti O Ti Ti O Ti Ti Ti Ti Ti Ti Ti Ti Ti Ti O Ti Ti O Ti Ti Ti Ti Ti Ti Ti Ti Ti Ti O Ti Ti O Ti Ti Ti Ti Ti Ti Ti Ti Ti Ti O Ti Ti O Ti Ti Ti Ti Ti Ti Ti Ti Ti Ti O Ti Ti O Ti Ti Ti Ba Ba Sn O Ba Ba Ba Sn O Ba Ba Ba Sn O Ba Ba Ba Sn O Ba Ba Ba Sn O Ba Ba Ba Sn O Ba Ba Ba Sn O Ba Ba Ba Sn O Ba Ba Ba Sn O Ba Ba Ba Sn O Ba Ba Ba Sn O Ba Ba Ba Sn O Ba", "substrate_atoms": 126, "positions_from_the_learned_potential_A": [[4.13, -13.23, 7.31], [-1.59, -10.4, 7.56], [-0.89, -7.65, 7.91], [-1.55, -4.75, 8.17], [-0.85, -2.07, 8.46], [0.81, -9.67, 8.8], [1.73, -6.97, 9.06], [-0.02, -0.36, 9.27], [0.84, -4.16, 9.47], [4.2, -11.9, 9.8], [-2.56, -5.25, 9.89], [-1.75, -9.07, 10.08], [-0.89, -6.38, 10.39], [-1.71, -3.54, 10.72], [6.79, -11.27, 11.09], [0.82, -8.4, 11.38], [-3.39, -5.75, 11.74], [3.4, -13.31, 12.1], [4.25, -10.62, 12.46], [-1.68, -7.78, 12.73], [-0.85, -5.12, 13.12], [0.0, -8.9, 13.25], [5.97, -12.69, 13.42], [1.69, -10.0, 13.74], [-0.0, -3.39, 13.94], [0.85, -7.17, 14.05], [4.25, -14.92, 14.4], [3.39, -12.09, 14.74], [-0.88, -9.35, 15.11], [-1.66, -6.51, 15.49], [-0.82, -3.83, 15.82], [5.96, -11.39, 16.14], [1.67, -8.64, 16.45], [0.89, -5.9, 16.8], [4.36, -13.63, 17.11], [-2.6, -6.9, 17.38], [3.39, -10.85, 17.28], [-1.05, -8.18, 17.78], [5.07, -11.88, 18.04], [-1.59, -5.26, 18.07], [-0.92, -2.59, 18.43], [0.78, -10.23, 18.35], [1.58, -2.81, 7.31], [3.51, -10.4, 7.56], [4.21, -7.65, 7.91], [-4.1, -15.17, 8.17], [-3.4, -12.49, 8.46], [5.9, -9.67, 8.8], [-0.82, -17.39, 9.06], [-2.57, -10.78, 9.27], [-1.71, -14.57, 9.47], [-5.99, -11.9, 9.8], [2.54, -5.25, 9.89], [3.35, -9.07, 10.08], [4.2, -6.38, 10.39], [-4.26, -13.96, 10.72], [-3.4, -11.27, 11.09], [5.92, -8.4, 11.38], [1.71, -5.75, 11.74], [0.85, -2.89, 12.1], [-5.94, -10.62, 12.46], [3.42, -7.78, 12.73], [-3.39, -15.54, 13.12], [5.1, -8.9, 13.25], [-4.24, -12.69, 13.38], [6.77, -10.02, 13.77], [-2.57, -13.81, 13.9], [-1.69, -17.61, 14.02], [1.66, -4.5, 14.46], [0.85, -1.66, 14.74], [4.22, -9.37, 15.08], [3.39, -6.52, 15.42], [-3.41, -14.25, 15.76], [-4.3, -11.39, 16.07], [-0.9, -19.12, 16.54], [-1.72, -16.37, 16.62], [1.76, -3.2, 17.16], [2.57, -6.94, 17.31], [-6.78, -10.88, 17.46], [4.13, -8.24, 17.68], [-5.07, -11.87, 18.03], [3.6, -5.34, 17.97], [-3.42, -13.02, 18.31], [6.0, -10.24, 18.76], [-0.97, -13.23, 7.31], [-6.68, -10.4, 7.56], [1.66, -18.07, 7.91], [1.0, -15.17, 8.17], [1.7, -12.49, 8.46], [-4.29, -9.67, 8.8], [-3.36, -6.97, 9.06], [2.53, -10.78, 9.27], [3.39, -14.57, 9.47], [-0.9, -11.9, 9.8], [-0.01, -15.67, 9.89], [0.8, -19.49, 10.08], [1.66, -16.8, 10.39], [0.83, -13.96, 10.72], [1.7, -11.27, 11.09], [-4.28, -8.4, 11.38], [-0.84, -16.17, 11.74], [-1.7, -13.31, 12.1], [-0.85, -10.62, 12.46], [0.87, -18.2, 12.73], [1.7, -15.54, 13.12], [-5.1, -8.9, 13.25], [0.87, -12.7, 13.35], [-3.43, -10.01, 13.76], [2.57, -13.8, 13.89], [-4.24, -7.18, 14.05], [-0.89, -14.93, 14.39], [-1.74, -12.08, 14.67], [-6.03, -9.4, 15.07], [0.83, -16.98, 15.38], [1.67, -14.3, 15.64], [0.78, -11.4, 15.91], [-3.44, -8.66, 16.48], [-4.24, -5.88, 16.65], [-0.85, -13.69, 17.02], [-0.02, -17.38, 17.28], [-1.76, -10.92, 17.29], [1.61, -18.63, 17.57], [-0.03, -11.96, 17.77], [0.97, -15.69, 17.84], [1.71, -13.0, 17.88], [-3.99, -10.26, 18.59], [4.1, -7.04, 31.09], [1.38, -9.64, 29.91], [-2.25, -9.64, 29.34], [1.99, -7.03, 29.67], [-0.34, -7.04, 27.7], [3.37, -7.03, 27.47], [-2.21, -9.64, 25.64], [1.62, -9.64, 25.64], [-2.21, -7.03, 25.64], [3.46, -6.89, 23.67], [-0.32, -6.88, 23.41], [1.97, -8.76, 20.82], [-1.68, -9.5, 20.27], [1.64, -6.73, 21.97], [-0.98, -17.37, 19.9], [-3.55, -12.24, 31.09], [1.38, -4.43, 29.91], [-2.25, -4.43, 29.34], [-5.66, -12.24, 29.67], [-0.34, -1.83, 27.7], [-4.28, -12.24, 27.47], [-2.21, -4.43, 25.64], [1.62, -4.43, 25.64], [5.44, -12.24, 25.64], [-4.21, -12.34, 23.6], [-0.37, -2.04, 23.48], [1.74, -4.29, 20.97], [-1.84, -4.38, 20.81], [-6.06, -12.31, 22.03], [-0.49, -12.58, 20.35], [-3.55, -7.04, 31.09], [-6.27, -9.64, 29.91], [5.39, -9.64, 29.34], [1.99, -17.45, 29.67], [-0.34, -17.46, 27.7], [-4.28, -7.03, 27.47], [5.44, -9.64, 25.64], [-6.03, -9.64, 25.64], [-2.21, -17.45, 25.64], [-4.27, -7.22, 23.78], [-0.29, -17.63, 23.72], [-6.29, -9.96, 21.25], [5.45, -9.69, 21.63], [1.7, -17.62, 21.91], [-4.06, -6.96, 19.96], [4.1, -12.24, 31.09], [1.38, -14.85, 29.91], [-2.25, -14.85, 29.34], [1.99, -12.24, 29.67], [-0.34, -12.25, 27.7], [3.37, -12.24, 27.47], [-2.21, -14.85, 25.64], [1.62, -14.85, 25.64], [-2.21, -12.24, 25.64], [3.39, -12.04, 23.81], [-0.21, -12.09, 23.82], [1.48, -15.02, 21.82], [-2.34, -14.85, 21.83], [1.59, -12.48, 22.03], [3.56, -12.28, 20.34]], "relaxed_positions_A": [[4.13, -13.23, 7.31], [-1.59, -10.4, 7.56], [-0.89, -7.65, 7.91], [-1.55, -4.75, 8.17], [-0.85, -2.07, 8.46], [0.81, -9.67, 8.8], [1.73, -6.97, 9.06], [-0.02, -0.36, 9.27], [0.84, -4.16, 9.47], [4.2, -11.9, 9.8], [-2.56, -5.25, 9.89], [-1.75, -9.07, 10.08], [-0.89, -6.38, 10.39], [-1.71, -3.54, 10.72], [6.79, -11.27, 11.09], [0.82, -8.4, 11.38], [-3.39, -5.75, 11.74], [3.4, -13.31, 12.1], [4.25, -10.62, 12.46], [-1.68, -7.78, 12.73], [-0.85, -5.12, 13.12], [0.0, -8.9, 13.25], [5.98, -12.69, 13.41], [1.68, -10.01, 13.76], [0.0, -3.39, 13.95], [0.85, -7.18, 14.05], [4.25, -14.95, 14.4], [3.41, -12.09, 14.73], [-0.88, -9.36, 15.09], [-1.61, -6.51, 15.51], [-0.82, -3.84, 15.83], [5.99, -11.39, 16.15], [1.67, -8.66, 16.46], [0.89, -5.88, 16.88], [4.38, -13.63, 17.12], [-2.59, -6.91, 17.39], [3.39, -10.91, 17.28], [-1.02, -8.21, 17.78], [5.08, -11.89, 18.04], [-1.61, -5.3, 18.11], [-0.92, -2.61, 18.45], [0.85, -10.3, 18.42], [1.58, -2.81, 7.31], [3.51, -10.4, 7.56], [4.21, -7.65, 7.91], [-4.1, -15.17, 8.17], [-3.4, -12.49, 8.46], [5.9, -9.67, 8.8], [-0.82, -17.39, 9.06], [-2.57, -10.78, 9.27], [-1.71, -14.57, 9.47], [-5.99, -11.9, 9.8], [2.54, -5.25, 9.89], [3.35, -9.07, 10.08], [4.2, -6.38, 10.39], [-4.26, -13.96, 10.72], [-3.4, -11.27, 11.09], [5.92, -8.4, 11.38], [1.71, -5.75, 11.74], [0.85, -2.89, 12.1], [-5.94, -10.62, 12.46], [3.42, -7.78, 12.73], [-3.39, -15.54, 13.12], [5.1, -8.9, 13.25], [-4.25, -12.69, 13.37], [6.77, -10.03, 13.78], [-2.57, -13.81, 13.91], [-1.69, -17.61, 14.02], [1.66, -4.53, 14.48], [0.87, -1.67, 14.75], [4.22, -9.4, 15.06], [3.41, -6.56, 15.43], [-3.41, -14.26, 15.76], [-4.27, -11.41, 16.1], [-0.85, -19.15, 16.55], [-1.7, -16.35, 16.65], [1.78, -3.21, 17.19], [2.59, -6.99, 17.38], [-6.77, -10.9, 17.51], [4.2, -8.29, 17.6], [-5.04, -11.89, 18.09], [3.61, -5.35, 17.97], [-3.41, -13.03, 18.3], [5.99, -10.24, 18.74], [-0.97, -13.23, 7.31], [-6.68, -10.4, 7.56], [1.66, -18.07, 7.91], [1.0, -15.17, 8.17], [1.7, -12.49, 8.46], [-4.29, -9.67, 8.8], [-3.36, -6.97, 9.06], [2.53, -10.78, 9.27], [3.39, -14.57, 9.47], [-0.9, -11.9, 9.8], [-0.01, -15.67, 9.89], [0.8, -19.49, 10.08], [1.66, -16.8, 10.39], [0.83, -13.96, 10.72], [1.7, -11.27, 11.09], [-4.28, -8.4, 11.38], [-0.84, -16.17, 11.74], [-1.7, -13.31, 12.1], [-0.85, -10.62, 12.46], [0.87, -18.2, 12.73], [1.7, -15.54, 13.12], [-5.1, -8.9, 13.25], [0.87, -12.69, 13.34], [-3.44, -10.03, 13.77], [2.57, -13.8, 13.89], [-4.24, -7.19, 14.04], [-0.88, -14.94, 14.4], [-1.74, -12.06, 14.67], [-6.01, -9.41, 15.08], [0.86, -17.01, 15.38], [1.66, -14.3, 15.65], [0.79, -11.44, 15.94], [-3.38, -8.68, 16.46], [-4.24, -5.86, 16.69], [-0.82, -13.7, 17.01], [0.0, -17.4, 17.27], [-1.73, -10.92, 17.32], [1.64, -18.64, 17.58], [-0.02, -11.99, 17.82], [0.97, -15.73, 17.83], [1.7, -13.05, 17.94], [-3.94, -10.24, 18.59], [4.07, -7.04, 31.16], [1.35, -9.65, 29.98], [-2.28, -9.65, 29.41], [1.96, -7.04, 29.74], [-0.37, -7.05, 27.77], [3.34, -7.04, 27.54], [-2.23, -9.65, 25.71], [1.59, -9.65, 25.71], [-2.23, -7.04, 25.71], [3.36, -7.01, 23.66], [-0.41, -6.94, 23.28], [2.0, -7.9, 20.12], [-1.56, -9.49, 20.26], [1.56, -6.52, 22.03], [-0.97, -17.3, 19.9], [-3.58, -12.25, 31.16], [1.35, -4.44, 29.98], [-2.28, -4.44, 29.41], [-5.68, -12.25, 29.74], [-0.37, -1.84, 27.77], [-4.31, -12.25, 27.54], [-2.23, -4.44, 25.71], [1.59, -4.44, 25.71], [5.41, -12.25, 25.71], [-4.21, -12.3, 23.66], [-0.42, -1.98, 23.54], [1.71, -4.11, 21.0], [-1.88, -4.34, 20.85], [-6.08, -12.24, 22.12], [-0.49, -12.7, 20.39], [-3.58, -7.04, 31.16], [-6.29, -9.65, 29.98], [5.37, -9.65, 29.41], [1.96, -17.46, 29.74], [-0.37, -17.46, 27.77], [-4.31, -7.04, 27.54], [5.41, -9.65, 25.71], [-6.06, -9.65, 25.71], [-2.23, -17.46, 25.71], [-4.32, -7.29, 23.88], [-0.36, -17.59, 23.73], [-6.33, -9.92, 21.26], [5.41, -9.63, 21.66], [1.7, -17.69, 21.97], [-4.02, -7.03, 19.95], [4.07, -12.25, 31.16], [1.35, -14.86, 29.98], [-2.28, -14.86, 29.41], [1.96, -12.25, 29.74], [-0.37, -12.26, 27.77], [3.34, -12.25, 27.54], [-2.23, -14.86, 25.71], [1.59, -14.86, 25.71], [-2.23, -12.25, 25.71], [3.37, -11.96, 23.81], [-0.22, -12.11, 23.84], [1.73, -15.08, 21.88], [-2.39, -14.9, 21.95], [1.59, -12.6, 22.1], [3.52, -12.15, 20.35]], "largest_force_eV_per_A": 0.061}, "notes_on_the_results": {"warnings": ["Ba₃SnO has few states at its Fermi level, which its faces, strain or doping can therefore move, and it's calculated without spin–orbit coupling.", "The joined cell has rearranged, moving an atom of Ba in Ba₃SnO by 3.7 Å, and another search could end elsewhere.", "The crystals have begun to react or mix, and the values include that. These atoms have lost at least half of their shortest bonds to their own crystal, and are bonded to the other: 1 Ba of Ba₃SnO (from O to O).", "In the joined cell, through much of the slab of Ba₃SnO, some distances between neighbours have changed by about 0.3 Å beyond any strain, so it may no longer have the structure that is named."]}, "run_times": ["structure search with the learned potential PET-MAD and D3 (186 atoms): 549 s on 16 vCPUs (AMD EPYC).", "r²SCAN+rVV10 relaxation of a slab in our DFT code (186 atoms): 2,726 s on 16 vCPUs (Intel Xeon).", "r²SCAN+rVV10 single point of a slab in our DFT code, 4 runs (126 to 186 atoms): 215 to 938 s each on 60 vCPUs (Intel Xeon).", "r²SCAN+rVV10 relaxation of a slab in our DFT code, 3 runs (126 atoms): 272 to 380 s each on 16 vCPUs (AMD EPYC).", "r²SCAN+rVV10 relaxation of a slab in our DFT code, 4 runs (60 to 186 atoms): 273 to 6,428 s each on 16 vCPUs (AMD EPYC, Intel Xeon).", "r²SCAN+rVV10 single point of a slab in our DFT code (60 atoms): 410 s on 16 vCPUs (AMD EPYC).", "r²SCAN+rVV10 single point of a slab in our DFT code, 2 runs (186 atoms): 1,690 to 3,177 s each on 60 vCPUs (AMD EPYC)."]}